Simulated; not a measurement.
{"formula": "Na3Mg2FeO6", "space_group": "C2/m", "property": "magnetic ground state among collinear orders", "method": {"name": "r²SCAN+U (U = 2.5 eV on Fe)", "program": "dft", "known_error": "On oxides and halides with a U in our tests, it told rightly whether a magnet has a net moment or is an antiferromagnet in 158 of 184, missed measured ordered moments by 0.3 μB on average, and gave an order to 10 of 11 that really have none. Its competing phases and elements may have used any of our builds. Put on one zero, their energies agreed within 0.13 meV per atom in nine of ten, but about one magnetic run in fifty ended in another state."}, "notes": ["The moments are spins alone, and a site's is that within a sphere whose radius is about 0.4 of its atom's shortest bond.", "In our tests on oxides, the gap in r²SCAN with a U missed measured ones by 0.5 eV on average, and was about as often too wide as too narrow."], "caution": "Some of these results are doubtful; see the notes after them.", "values": {"magnetic_order": "ferromagnetic", "kind_of_order_is_decided_in_this_method": false, "net_moment_μB_per_formula_unit": 3.0, "magnetisation_T": 0.28, "site_moments_μB": {"Fe": 2.89}, "list_of_orders": [{"order": "spins opposed in none of the Fe–Fe pairs at 5.18 Å, all at 5.58 Å and all at 6.32 Å", "energy_meV_per_magnetic_atom": -0.3}, {"order": "parallel spins", "energy_meV_per_magnetic_atom": 0}, {"order": "spins opposed in 1/3 of the Fe–Fe pairs at 5.18 Å, half at 5.58 Å and all at 6.32 Å", "energy_meV_per_magnetic_atom": 1.0}, {"order": "spins opposed in 2/3 of the Fe–Fe pairs at 5.18 Å, none at 5.58 Å and all at 6.32 Å", "energy_meV_per_magnetic_atom": 2.5}]}, "structure": {"cell": {"a": 5.181, "b": 8.968, "c": 5.577, "beta": 108.2}, "sites": [["Na", "2a", 0, 0, 0], ["Na", "4g", 0, 0.3326, 0], ["Mg", "4h", 0, 0.1666, 0.5], ["Fe", "2d", 0, 0.5, 0.5], ["O", "4i", 0.2603, 0, 0.6968], ["O", "8j", 0.2199, 0.3465, 0.6996]], "relaxed_in": "r²SCAN+U (U = 2.5 eV on Fe)", "starting_structure": "a calculated one from the Alexandria database"}, "ground_state": {"method": "r²SCAN+U", "program": "dft", "energy_above_hull_meV_per_atom": 0}, "notes_on_the_results": {"notes": ["By their coarse meshes of k-points, the list's energies can be several meV off.", "The magnetic order is undecided, since the lowest states are too close to rank with confidence. One of them has opposed spins and no net moment, and the values are for another.", "No state is clearly lower than this one, of those found from 12 collinear starts. The list's distances and energies, per Fe, are from rougher runs with fewer k-points, on the structure relaxed from parallel spins. With the full k-points, and relaxed only where that promised a gain, the best other state lies 0.3 meV per Fe lower. That is so slight that parallel spins are shown by convention. The gap depends on the order: in r²SCAN+U and on the same k-points, another state, with opposed spins and no net moment, has a gap that is 0.16 eV wider. The list leaves out further states, from +2.6 up."]}}